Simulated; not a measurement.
{"defect": "a vacancy of O", "passivant": "H", "place": "6.0 Å into the β-Ga₂O₃ from interface 1, β-Ga₂O₃(-201) under amorphous Al₂O₃", "stack": "amorphous Al₂O₃ on β-Ga₂O₃(-201)", "series": ["the passivants of one O vacancy (at O65, a vacancy of O) in a stack of amorphous Al₂O₃ on β-Ga₂O₃(-201), by the passivant", "H at the O vacancy of β-Ga₂O₃ in a stack of amorphous Al₂O₃ on β-Ga₂O₃(-201), by its depth at interface 1, β-Ga₂O₃(-201) under amorphous Al₂O₃"], "model": "The clean cell has 270 atoms and is 10.6 × 10.6 Å in the plane. It repeats 14 Å of β-Ga₂O₃ and 11 Å of amorphous Al₂O₃, with no vacuum. The periodic stack has 14 Å of β-Ga₂O₃(-201), at its own lattice, and 11 Å of amorphous Al₂O₃, with two abrupt interfaces and no hydrogen. The glass was melted and quenched between the crystal's faces, with springs to keep the crystal whole, on the learned potential NEP89, and then annealed on the learned potential PET-MAD, while a restraint kept the layers from polarising along the normal. This one was chosen from 8 that r²SCAN relaxed, by their energies, gaps, built-in fields and odd coordinations. r²SCAN aged it by keeping whichever of 350 local disturbances lowered it, and relaxed its atoms and its period. It keeps a mean in-plane tension of 4 GPa, the interfaces' own included. It is one model of many possible local structures. The Al₂O₃ has partly ordered, following the crystal, with its O in five planes, so it is no true glass, though its band edges are taken as the glass's.", "method": "Plane-wave PAW DFT in our DFT code, with waves that fade out about a cutoff of 510 eV and end at 561, the one k-point (¼, ¼, ¼) and 0.01 eV of Gaussian smearing. The meta-GGA r²SCAN and the screened hybrid HSE06 each relaxed all the atoms, at a fixed lattice. The learned potential PET-MAD, which knows no charge, relaxed 52 starts of the bare defect and 44 with the passivant, and proposed their forms. Rough neutral single points, and then the relaxed states' orbitals, suggested which charges could be stable with the Fermi level between about 0.0 and 4.4 eV on HSE06's scale below. No charge past ±4 was tried, nor past ±2 in a cell that differs from the clean one only by an O atom or an added H. r²SCAN relaxed the likeliest forms, and any that were built by rule, with the charge +2, +1, 0 or −1 when bare and +3, +2, +1 or 0 with the passivant. In each charge that the bare defect or the passivated one held, it also relaxed any new form among the lowest two that another learned potential found from those forms and 32 or more distortions. For the bare and the passivated defect that search had two rounds, whose starts and forms are counted together, repeats included. The second had more and other distortions, and handed up to twice as many forms to r²SCAN. HSE06 relaxed the lowest of them, and further starts. Each charge's lowest state was then solved again with a free spin and a search for lower electronic states. A charge counts only if it stays at the defect, and its periodic images are removed by this study's own solution of Komsa and Pasquarello's model for layered dielectrics. The single points are only of the charges that HSE06 holds. So small a cell can't show a shallow level. A layer's band edges are calculated apart, in the same functional on a k-mesh, and lined up by the potential at its inner atoms. They are the bulk material's, and lack a thin layer's confinement, though a monolayer's are those of the lone sheet. A crystal's have r²SCAN's shift from spin–orbit coupling, which nothing else has, and a glass's lie in the tails of its bands. No energy has vibrations or temperature.", "known_errors": "Against 10 measured activation energies of H₂'s reaction with dangling bonds and of the H's loss, with zero-point terms, HSE06 was 0.35 eV off on average (16% of their size). That missed our marks, but beat predicting no change between like cases. The others' mean misses were: HISS 0.36 eV (17%), r²SCAN 0.39 eV (18%). At the Si and Ge of a channel, its barriers counted from H₂ in the gas were on average 0.33 eV too low (21%), and its energies to free an H atom 0.48 eV too high (18%). Some of the measured barriers count from H₂ dissolved in the oxide, which could move that first error by 0.1 eV (6%) either way. Those are all in Si, SiGe, SiC or SiO₂, and no other material's, passivant's or step's energy was checked. r²SCAN's anharmonic X–H stretches were on average 2.6% from 12 measured ones, some of them on free surfaces. That failed our check, as it did no better between like cases than predicting no change. Against 10 measured levels of dangling bonds at Si and SiC under SiO₂, HSE06 was 0.58 eV off on average (28% of the gap). That failed our check, as it did no better between like cases than predicting no change. On Si its +1/0 levels were on average 0.31 eV too low (28%), and its 0/−1 levels 0.13 eV too high (12%). On SiC those of a C adatom over a second-layer C, which may not be the measured centre, were 2.01 eV too high (62%). Against 46 measured levels of main-group defects in bulk crystals, placed in the middle of such stacks' channels, HSE06 gave a value for 43, and was 0.13 eV off on average (7% of the gap). That missed our marks, but beat predicting no change between like cases. Against 24 measured levels of transition metals placed likewise, HSE06 was 0.18 eV off on average (13% of the gap). That passed our check. Against 9 measured levels in insulators, which are less surely assigned, HSE06 gave a value for 7, and was 0.54 eV off on average (8% of the insulator's calculated gap), mostly too low. That missed our marks, but beat predicting no change between like cases. Against 36 measured valence offsets at insulators, HSE06 was 0.73 eV off on average (36% of their size), mostly too low. That missed our marks, but beat predicting no change between like cases. HSE06's isotropic hyperfine couplings were a median of 22% from 9 measured ones. That missed our marks, but beat predicting no change between like cases. This stack's HSE06 barrier for holes from β-Ga₂O₃ into amorphous Al₂O₃, as a mean over its interfaces, is 0.77 eV (14% of the latter layer's calculated gap) under the median of 3 laboratories' measurements, which span 0.8 eV. A 4×4 k-mesh moved r²SCAN's formation energies of seven defects by up to 0.03 eV (about 1%) in a stack on Si that is 12 Å wide, and a Si vacancy's by 0.18 eV (about 5%) in one of 11 Å. The search for forms had one round unless the method says two, and it can miss a lower one, above all in a glass. After one round, a harder search put some charge over 0.1 eV lower in r²SCAN in 18 of 70 random defects, by 0.55 eV on average (19% of those formation energies) and up to 1.3. After two, a third round did so in 8 of 50 others, by 0.47 eV on average (23% of those formation energies) and up to 1.0. A state with fewer than two unpaired electrons had our DFT code's light search for lower electronic states, and its standard one lowered none of 180 such states. In 139 defects, VASP's r²SCAN levels on the same structures differed by 0.02 eV on average (0.8% of the first layer's HSE06 gap). In 73 cases drawn at random, a wider search from another seed found a passivated form over 0.1 eV lower in r²SCAN for 21, by up to 3.44 eV (74% of its binding energy). In 69 cases, VASP's r²SCAN binding energy on the same structures differed by 0.03 eV on average (0.5%).", "notes": ["In HSE06's charge +3 the passivant has left the vacancy's neighbours, and bonds only to O105. That charge's energies and levels are those of the open vacancy with the passivant beside it.", "In HSE06's charge +2 the passivant has left the vacancy's neighbours, and bonds only to O76. That charge's energies and levels are those of the open vacancy with the passivant beside it.", "The lone interstitial: In HSE06's charge +1 it brings the new bond O105–H271.", "In HSE06 the valence band of amorphous Al₂O₃ reaches into the gap of β-Ga₂O₃, to 0.70 eV, so a level or a Fermi level under that lies in that band.", "With the passivant: In charge +3 it lies 4.3 Å into the β-Ga₂O₃ from interface 1, β-Ga₂O₃(-201) under amorphous Al₂O₃."], "conventions": "Edges, levels and orbitals count from each functional's own valence edge of β-Ga₂O₃, where that layer comes nearest to the bare defect, though a lone interstitial inside that layer counts from the edge at its own place. A built-in field makes that edge vary with depth, which moves any energy that changes the charge. A binding energy is what it takes to remove the passivant, and a reaction energy is negative where passivation gives energy off. An energy at an edge or at mid-gap has the Fermi level there in β-Ga₂O₃, and each defect in its lowest held charge. Atoms keep their numbers in the clean stack, added ones follow those, and z runs across the layers. Each near atom is at its periodic image nearest the defect, so a bond may cross the cell's edge. An IAO charge is an atom's charge in our DFT code's intrinsic atomic orbitals.", "band_edges_eV": {"HSE06": {"β-Ga₂O₃": {"valence": 0.0, "conduction": 4.19}, "amorphous Al₂O₃": {"valence": 0.7, "conduction": 6.13}}, "HISS": {"β-Ga₂O₃": {"valence": 0.0, "conduction": 5.35}, "amorphous Al₂O₃": {"valence": 0.76, "conduction": 7.27}}, "TASK": {"β-Ga₂O₃": {"valence": 0.0, "conduction": 4.22}, "amorphous Al₂O₃": {"valence": 0.75, "conduction": 6.86}}, "r²SCAN": {"β-Ga₂O₃": {"valence": 0.0, "conduction": 3.02}, "amorphous Al₂O₃": {"valence": 0.69, "conduction": 5.06}}, "G₀W₀ from HSE06, in the bulk crystal, on HSE06's scale, with no like correction to the defect's levels": {"known_error": "G₀W₀'s edges aren't shown to be better than the hybrids'. It has no vertex terms or vibrations, its gap of Si is 1.41 eV, or 26% over the 1.12 measured at room temperature, and a start from r²SCAN made seven crystals' gaps 6 to 15% narrower.", "β-Ga₂O₃": {"valence": -1.09, "conduction": 4.38}}}, "binding_energy_eV": {"against a free H atom": {"with both in charge +2": {"HSE06": 1.29, "HISS": 1.23, "r²SCAN": 1.44}, "with both in charge +1": {"HSE06": 3.49, "HISS": 3.64, "r²SCAN": 3.56}, "at the valence edge": {"HSE06": 4.91, "HISS": 5.56, "r²SCAN": 4.11}, "at mid-gap": {"HSE06": 2.82, "HISS": 2.88, "r²SCAN": 2.6}, "at the conduction edge": {"HSE06": 2.14, "HISS": 1.89, "r²SCAN": 2.51}}, "against interstitial H, as found at one place 4.3 Å into the β-Ga₂O₃": {"at the conduction edge, where HSE06 gives that the charge +1": {"HSE06": 1.03, "r²SCAN": 1.08}}}, "reaction_energy_at_mid-gap_eV": {"exchanging atoms with H₂ molecules": {"r²SCAN": -0.26}}, "effect on the gap of β-Ga₂O₃": {"bare, it has a deep level in the gap; with the passivant, it has a deep level in the gap, but in charge +3 the passivant has left the vacancy": ["HSE06", "HISS", "TASK", "r²SCAN"]}, "lowest_held_charges_as_the_Fermi_level_rises_through_that_gap": {"bare": {"HSE06": ["+2", "0"], "HISS": ["+2", "0"], "TASK": ["+2", "0"], "r²SCAN": ["+2", "0"]}, "passivated": {"HSE06": ["+3", "+1"], "HISS": ["+3", "+1"], "TASK": ["+3", "+1"], "r²SCAN": ["+3", "+1"]}}, "charge_transition_levels_eV": {"bare": {"+2/+1, which are never the lowest together in HSE06": {"HSE06": 3.59, "HISS": 4.33, "TASK": 2.77, "r²SCAN": 2.59}, "+2/0": {"HSE06": 3.22, "HISS": 3.96, "TASK": 2.47, "r²SCAN": 2.28}, "+1/0, which are never the lowest together in HSE06": {"HSE06": 2.85, "HISS": 3.6, "TASK": 2.16, "r²SCAN": 1.98}}, "passivated": {"+3/+2, which are never the lowest together in HSE06": {"HSE06": 3.63, "HISS": 4.33, "TASK": 2.88, "r²SCAN": 2.67}, "+3/+1": {"HSE06": 2.51, "HISS": 3.12, "TASK": 1.58, "r²SCAN": 1.57}, "+2/+1, which are never the lowest together in HSE06": {"HSE06": 1.39, "HISS": 1.91, "TASK": 0.27, "r²SCAN": 0.47}}}, "agreement_of_the_functionals": {"spread_of_the_binding_energy_at_mid-gap": "0.28 eV, or 10% of HSE06's binding energy", "all_give_the_reaction_with_the_elements_one_sign": true}, "bare_at_mid-gap_in_HSE06": [{"charge": "+2", "net_spin_moment_mu_B": 0, "atoms": [{"atom": "Ga42", "bonds_angstrom": {"O105": 1.799, "O99": 1.805, "O92": 1.807, "O136": 2.056}, "bond_angles_degrees": [85.4, 85.6, 115.6, 116.0, 116.0, 133.2], "iao_charge": 1.14, "iao_charge_in_the_clean_stack": 1.14}, {"atom": "Ga33", "bonds_angstrom": {"O86": 1.842, "O76": 1.897, "O79": 1.932, "O70": 2.0, "O62": 2.093}, "iao_charge": 1.14, "iao_charge_in_the_clean_stack": 1.12}, {"atom": "Ga27", "bonds_angstrom": {"O74": 1.845, "O75": 1.914, "O83": 1.919, "O62": 1.972, "O66": 2.052}, "iao_charge": 1.13, "iao_charge_in_the_clean_stack": 1.12}, {"atom": "Ga26", "bonds_angstrom": {"O71": 1.844, "O84": 1.902, "O75": 1.927, "O70": 1.976, "O63": 2.061}, "iao_charge": 1.14, "iao_charge_in_the_clean_stack": 1.12}], "distances_across_the_defect_angstrom": {"Ga27–Ga26": 3.33, "Ga33–Ga27": 3.41, "Ga33–Ga26": 3.43, "Ga42–Ga33": 4.4, "Ga42–Ga26": 4.46, "Ga42–Ga27": 4.5}, "new_bonds_angstrom": {"Ga42–O136": 2.06}, "largest_move_of_a_host_atom_angstrom": {"within 5 Å": 0.98, "beyond": 0.17}, "localised_orbitals": [{"eV": 4.25, "spin": "both", "filling": 0.0, "share_on_the_near_atoms": 0.38, "largest_shares": {"Ga27": 0.05, "Ga33": 0.05, "Ga26": 0.05, "O70": 0.03}}], "included_correction_for_periodic_images_eV": 0.25}], "passivated_in_HSE06": [{"charge": "+3", "net_spin_moment_mu_B": 0, "atoms": [{"atom": "H271", "bonds_angstrom": {"O105": 0.977}}], "new_bonds_angstrom": {"Ga42–O136": 1.98, "O105–H271": 0.98}, "largest_move_of_a_host_atom_angstrom": {"within 5 Å": 1.11, "beyond": 0.13}, "included_correction_for_periodic_images_eV": 0.58, "near_atoms_angstrom": {"Ga33": [-1.27, 1.27, -1.45], "H271": [-1.11, 1.52, 1.39], "Ga26": [2.03, 0.3, -1.38], "Ga27": [-0.37, -2.0, -1.42], "O70": [0.58, 1.41, -2.16], "O76": [-2.6, 0.6, -0.26], "O79": [-0.57, 2.62, -0.18], "Ga42": [0.12, -0.07, 2.7], "O92": [-0.46, -1.67, 2.11], "O99": [1.73, 0.46, 2.11], "O62": [-1.44, -0.58, -2.29], "O75": [1.22, -1.26, -2.17], "O105": [-1.13, 1.28, 2.33], "O83": [0.66, -2.86, -0.04], "O84": [2.87, -0.75, -0.03], "O66": [-2.07, -2.16, -0.3], "O63": [2.23, 2.02, -0.26]}}, {"charge": "+2", "net_spin_moment_mu_B": 1, "atoms": [{"atom": "H271", "bonds_angstrom": {"O76": 0.972}, "iao_charge": 0.38}, {"atom": "Ga42", "bonds_angstrom": {"O99": 1.81, "O92": 1.828, "O105": 1.84}, "bond_angles_degrees": [109.3, 112.3, 114.4], "iao_charge": 0.86, "iao_charge_in_the_clean_stack": 1.14}], "new_bonds_angstrom": {"O76–H271": 0.97}, "largest_move_of_a_host_atom_angstrom": {"within 5 Å": 0.24, "beyond": 0.1}, "hirshfeld_spins": {"Ga33": 0.08, "Ga27": 0.07, "Ga26": 0.06}, "hyperfine_couplings_MHz": [{"atom": "Ga42", "isotope": "Ga-69", "isotropic": 1376.0, "principal_values": [1306.8, 1307.3, 1513.7]}, {"atom": "Ga33", "isotope": "Ga-69", "isotropic": 131.3, "principal_values": [123.0, 123.4, 147.5]}, {"atom": "Ga27", "isotope": "Ga-69", "isotropic": 71.8, "principal_values": [65.5, 65.7, 84.2]}, {"atom": "Ga26", "isotope": "Ga-69", "isotropic": 54.4, "principal_values": [49.4, 49.6, 64.2]}], "localised_orbitals": [{"eV": 1.65, "spin": "up", "filling": 1.0, "share_on_the_near_atoms": 0.65, "largest_shares": {"Ga42": 0.31, "O92": 0.06, "Ga33": 0.06, "O99": 0.06}}, {"eV": 3.38, "spin": "down", "filling": 0.0, "share_on_the_near_atoms": 0.54, "largest_shares": {"Ga42": 0.22, "Ga33": 0.07, "Ga27": 0.06, "Ga26": 0.05}}], "included_correction_for_periodic_images_eV": 0.27}, {"charge": "+1", "net_spin_moment_mu_B": 0, "atoms": [{"atom": "H271", "bonds_angstrom": {"Ga42": 1.654}, "iao_charge": -0.2}], "new_bonds_angstrom": {"Ga42–H271": 1.65}, "largest_move_of_a_host_atom_angstrom": {"within 5 Å": 0.17, "beyond": 0.06}, "included_correction_for_periodic_images_eV": 0.07}], "hydrogen's_vibrations_in_r²SCAN": {"charge": "+3", "stretches_with_only_that_bond's_atoms_moving_per_cm": [{"bond": "O105–H271", "length_angstrom": 0.982, "with_H": {"harmonic": 3417, "anharmonic_fundamental": 3156}, "with_D": {"harmonic": 2488, "anharmonic_fundamental": 2350}}], "harmonic_modes_of_its_H_with_all_other_atoms_held_per_cm": [616, 1084, 3323], "their_zero_point_energy_eV": {"H": 0.311, "D": 0.22}}, "higher_forms_with_the_passivant": {"charge +3": {"HSE06": [{"eV_higher": 0.06, "net_spin_moment_mu_B": 0, "new_bonds_angstrom": {"Ga42–O136": 2.02, "O76–H271": 0.99}, "broken_bonds_angstrom": {"Ga34–O76": 2.44}}], "r²SCAN": [{"eV_higher": 0.05, "net_spin_moment_mu_B": 0, "new_bonds_angstrom": {"Ga42–O136": 2.04, "O79–H271": 0.99}}, {"eV_higher": 0.1, "net_spin_moment_mu_B": 0, "new_bonds_angstrom": {"Ga42–O136": 2.04, "O76–H271": 0.99}, "broken_bonds_angstrom": {"Ga34–O76": 2.38}}, {"eV_higher": 0.15, "net_spin_moment_mu_B": 0, "new_bonds_angstrom": {"Ga42–O136": 2.07, "O75–H271": 0.99}}]}, "charge +2": {"HSE06": [{"eV_higher": 0.04, "net_spin_moment_mu_B": 1, "new_bonds_angstrom": {"Ga42–O136": 2.07, "O76–H271": 0.98}, "broken_bonds_angstrom": {"Ga34–O76": 2.32}}], "r²SCAN": [{"eV_higher": 0.08, "net_spin_moment_mu_B": 1, "new_bonds_angstrom": {"Ga42–O136": 2.08, "O76–H271": 0.98}}]}, "charge +1": {"r²SCAN": [{"eV_higher": 0.54, "net_spin_moment_mu_B": 0, "new_bonds_angstrom": {"Ga33–H271": 1.93, "Ga42–O136": 2.18}}, {"eV_higher": 0.79, "net_spin_moment_mu_B": 0, "new_bonds_angstrom": {"Ga33–Ga42": 2.83, "O92–H271": 1.01}}, {"eV_higher": 1.15, "net_spin_moment_mu_B": 0, "new_bonds_angstrom": {"O76–H271": 0.98}}, {"eV_higher": 1.35, "net_spin_moment_mu_B": 0, "new_bonds_angstrom": {"O75–H271": 0.99}}]}}, "charges_tried_and_not_held_with_the_passivant": {"HSE06": {"0": "an electron lay in the stack's own empty states, wholly or in part"}, "r²SCAN": {"0": "an electron lay in the stack's own empty states, wholly or in part"}}, "run_times": ["r²SCAN relaxation in our DFT code, 29 runs (269 to 271 atoms): 60 to 564 s each on 16 vCPUs (AMD EPYC, AMD EPYC 9755, AMD EPYC 9R45, Intel Xeon, Intel Xeon 6975P-C).", "search of the defect's forms with the learned potential PET-MAD, 6 runs (269 to 271 atoms): 190 to 348 s each on 16 vCPUs (AMD EPYC, Intel Xeon).", "r²SCAN single point with a search for lower states in our DFT code, 3 runs (270 to 271 atoms): 108 to 288 s each on 16 vCPUs (AMD EPYC, Intel Xeon 6975P-C, Intel Xeon Platinum 8488C).", "r²SCAN rough single points on the proposed forms in our DFT code, 13 runs (269 to 271 atoms): 70 to 859 s each on 16 vCPUs (AMD EPYC, AMD EPYC 9755, Intel Xeon, Intel Xeon 6975P-C, Intel Xeon Platinum 8488C).", "r²SCAN relaxation in our DFT code, 28 runs (269 to 270 atoms): 10 to 42 s each on one H100.", "relaxations with a learned potential, and not DFT, 17 runs (269 to 271 atoms): 8 to 18 s each on one shared H100.", "r²SCAN single point with a search for lower states in our DFT code, 7 runs (269 to 270 atoms): 11 to 24 s each on one H100.", "HSE06 relaxation in our DFT code, 4 runs (270 to 271 atoms): 278 to 2,872 s each on 16 vCPUs (AMD EPYC, Intel Xeon, Intel Xeon 6975P-C).", "HSE06 single point with a search for lower states in our DFT code, 3 runs (270 to 271 atoms): 558 to 872 s each on 32 vCPUs (AMD EPYC, Intel Xeon).", "HSE06 relaxation in our DFT code, 10 runs (269 to 270 atoms): 14 to 30 s each on one H100.", "HSE06 single point with a search for lower states in our DFT code, 6 runs (269 to 270 atoms): 35 to 42 s each on one H100.", "HISS single point with a search for lower states in our DFT code, 6 runs (269 to 270 atoms): 50 to 61 s each on one H100.", "HISS single point with a search for lower states in our DFT code (270 atoms): 734 s on 32 vCPUs (AMD EPYC).", "TASK single point with a search for lower states in our DFT code, 6 runs (269 to 270 atoms): 11 to 14 s each on one H100.", "TASK single point with a search for lower states in our DFT code (270 atoms): 107 s on 16 vCPUs (AMD EPYC).", "r²SCAN displacements of hydrogen in our DFT code (270 atoms): 643 s on 16 vCPUs (Intel Xeon 6975P-C)."]}